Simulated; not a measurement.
{"formula": "CaPbO3", "space_group": "Pnma", "property": "large polarons", "method": {"name": "r²SCAN, by Fröhlich's model and Feynman's solution of it, from the band masses, the Born charges and the vibrations at Γ", "program": "dft", "known_error": "In our tests on six simple semiconductors and halides, the electrons' coupling lay within 20% of the value that follows from measurements in five (listed by Devreese, arXiv:cond-mat/0004497) and was half of it in CuCl (whose measured phonon we took from memory), and holes, edges of d or f bands and compounds of Pb, Bi or Po weren't tested."}, "notes": ["The values leave out spin–orbit coupling.", "The remaining notes are on the crystal's structure and ground state.", "A real form can lie above another if it is made at high pressure or temperature. DFT can also misrank two forms, as r²SCAN puts rutile above anatase, and hcp Co above bcc.", "The gap in r²SCAN is typically 20 to 30% too narrow, by our tests."], "values": {"electron_frohlich_coupling": null, "electron_polaron_binding_meV": null, "electron_polaron_mass_m_e": null, "hole_frohlich_coupling": null, "hole_polaron_binding_meV": null, "hole_polaron_mass_m_e": null, "mean_longitudinal_polar_phonon_meV": null}, "structure": {"cell": {"a": 5.91, "b": 8.172, "c": 5.664}, "sites": [["Ca", "4c", 0.0607, 0.25, 0.4819], ["Pb", "4a", 0, 0, 0], ["O", "4c", 0.4406, 0.25, 0.6267], ["O", "8d", 0.1953, 0.5666, 0.6904]], "relaxed_in": "r²SCAN", "starting_structure": "a calculated one from the Materials Project"}, "ground_state": {"method": "r²SCAN", "program": "dft", "energy_above_hull_meV_per_atom": 17, "magnetic_order": "none"}, "notes_on_the_results": {"notes": ["A vibration at Γ is too near zero to tell whether the crystal would distort. It lies at 15i cm⁻¹, and its kinetic energy is 68% O, 16% Pb and 16% Ca. The model can't be solved with that vibration. ε∞, which doesn't depend on the vibrations, is 5.42.", "The remaining notes are on the crystal's structure and ground state.", "The crystal lies 17 meV per atom above another structure of this formula, one from OQMD in space group R-3."]}, "run_times": {"this_property": ["r²SCAN DFPT Γ-point phonons, permittivity and Born charges with their ground state (20 atoms, 90 k-points, further k-points of its own for the field's response): 73 s on 16 vCPUs (AMD EPYC).", "r²SCAN DFPT Γ-point phonons with their ground state (20 atoms, 336 k-points): 1.7 min on 16 vCPUs (AMD EPYC).", "r²SCAN single point with band energies (20 atoms, 36 k-points, bands at 56 k-points): 10 s on 16 vCPUs (AMD EPYC).", "r²SCAN single point with band energies, 3 runs (20 atoms, 36 k-points): from 8 s (bands at 4 k-points) to 12 s (bands at 14 k-points) on 4 vCPUs (AMD EPYC), summing to 30 s.", "Together these used 52 vCPU-minutes."]}}